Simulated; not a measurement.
{"formula": "LaMg5Pt2", "space_group": "Immm", "property": "optical response and colour of a metal", "method": {"name": "r²SCAN", "program": "dft", "known_error": "In our tests on 21 metals, its reflectance near 633 nm missed the measured one by 4 percentage points in the median, but by 19 to 28 in copper, TiN and AuAl₂, and in an earlier test by 38 in VN."}, "notes": ["The spectrum is that of independent particles, without local fields or spin–orbit coupling. The free electrons' damping isn't calculated, but taken as 0.1 eV. The transitions between bands are smeared by 0.1 eV, and their lifetimes, which would smooth peaks and dips, are left out.", "A reflectance is a flat surface's at normal incidence, and the colour is that of its mirror reflection in daylight. They and ε are means over polarisations. The film is free-standing and has that mean ε, and the sunlight is AM1.5G. The sphere is far smaller than the wavelength, and a value for a range is a mean over photon energy.", "r²SCAN misplaces the f levels of La, so the transitions from or to them are unreliable.", "The lowest plasmon is taken as the first energy at which ε₁ rises through zero with an ε₂ under 2, or under 5 if that zero is sharp. The strongest peak of energy loss can lie far higher. Over 8 eV ε₁ often grazes zero, so the plasmon can be many eV wide, and another zero could have counted. Its energy hasn't been tested against measurement."], "structure": {"cell": {"a": 4.227, "b": 8.253, "c": 9.994}, "sites": [["La", "2a", 0, 0, 0], ["Mg", "2d", 0.5, 0, 0.5], ["Mg", "8l", 0, 0.1823, 0.3348], ["Pt", "4j", 0.5, 0, 0.2325]], "relaxed_in": "r²SCAN", "starting_structure": "a calculated one from the Alexandria database"}, "values": {"unscreened_plasma_energy_of_free_electrons_eV": 4.85, "least_unscreened_plasma_energy_over_polarisations_eV": 4.37, "polarisation_of_plasmon_and_onset": "along a", "lowest_plasmon_eV": 10.99, "interband_onset_eV": null, "reflectance_percent": {"450 nm": 62, "550 nm": 64, "633 nm": 71, "650 nm": 72}, "permittivity_at_633_nm": {"ε1": -12, "ε2": 11}, "interband_ε2": {"0.5 eV": 86, "0.75 eV": 62, "1 eV": 39, "1.25 eV": 24, "1.5 eV": 20, "2 eV": 11, "3 eV": 6.6, "5 eV": 3.8}, "plasmonic_quality_−ε1/ε2_at_633_nm": 1.0, "colour_CIELAB": {"L*": 85, "a*": 2, "b*": 4, "C*": 4}, "sunlight_absorbed_by_an_opaque_piece_percent": 29, "daylight_through_a_10_nm_film_percent": 34, "width_of_hyperbolic_range_eV": 0.0, "absorption_of_a_small_sphere_in_water_um2_per_um3": {"400 to 700 nm": 26, "700 to 1350 nm": 3.9}, "mean_interband_ε2_from_800_to_2500_nm": 42}, "ground_state": {"method": "r²SCAN", "program": "dft", "energy_above_hull_meV_per_atom": 13, "magnetic_order": "none"}, "notes_on_the_results": {"notes": ["The free electrons' plasma energy is 4.85 eV (5.3 along a, 4.4 along b and 4.9 along c). The plasmon is given for light polarised along a, where the crystal conducts best. With the transitions between bands, the lowest plasmon lies at 10.99 eV, where that polarisation's ε₁ rises through zero and ε₂, with the free electrons' part, is 1.0.", "Up to 8 eV, the mean ε₂ of the transitions between bands has a local peak of 7.2 at 3.9 eV. For light polarised along a, the ε₂ of the transitions between bands is already over 1 at 0.3 eV, the lowest energy that is looked at, so no onset is given. A clear window, in which it stays under 1 just above the plasmon, is looked for only where the plasmon lies under 5 eV.", "At 633 nm, depending on the polarisation, it reflects 67% along a, 69% along b and 76% along c, a contrast of 10 points by the unrounded values.", "The absorption of a small sphere of it in water has no strong, clear peak between 0.5 and 5 eV, but rises to 130 μm² per μm³ by 5 eV. The sphere's plasmon needs ε₁ near −3.5 and a small ε₂.", "From 3.76 eV to 3.87 eV, ε₁ is negative for one polarisation and positive for another. But to count as hyperbolic it has to be larger in size than ε₂ in both, and no such range is 0.05 eV wide. Within that stretch it comes nearest at 3.80 eV, where ε is −3.3 + 6.5i along a, −2.8 + 8.6i along b and 0.16 + 6.0i along c."]}, "run_times": {"this_property": ["r²SCAN single point with independent-particle optics (8 atoms, 360 k-points, 123 bands, k·p interpolation between the k-points): 97 s on 4 vCPUs (AMD EPYC)."]}}